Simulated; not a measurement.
{"formula": "Rb2CuAuO4", "space_group": "Amm2", "property": "spin–orbit splittings at the band edges", "method": {"name": "r²SCAN with spin–orbit coupling", "program": "dft", "known_error": "In our tests on 11 semiconductors with no atom heavier than tellurium, r²SCAN's split-off energies were typically 5% under the measured ones (in Carrier and Wei, arXiv:cond-mat/0403409), while its gaps are usually too narrow, and its spin splittings have had only one test against measurement (Sakano et al., arXiv:1205.3005)."}, "notes": ["The bands, and so the gap, were made self-consistent with spin–orbit coupling, with no atom moved.", "Coordinates of k are in the reciprocal axes of the conventional cell.", "The remaining notes are on the crystal's structure and ground state.", "r²SCAN binds monovalent Cu in oxides too weakly against divalent Cu and the metal, by about 0.1 eV for each Cu atom in our test against measurement. So it makes Cu₂O unstable against CuO and Cu, though the real one is stable.", "r²SCAN puts Cu's and Ag's filled d levels too high, so such a compound's gap is typically 0.8 to 1.5 eV too narrow, and can close."], "structure": {"cell": {"a": 5.752, "b": 4.782, "c": 12.036}, "sites": [["Rb", "2a", 0, 0, 0], ["Rb", "2b", 0.5, 0, 0.3913], ["Cu", "2a", 0, 0, 0.6953], ["Au", "2b", 0.5, 0, 0.6907], ["O", "4c", 0.2257, 0, 0.5884], ["O", "4c", 0.2343, 0, 0.798]], "relaxed_in": "r²SCAN", "starting_structure": "a calculated one from the Open Quantum Materials Database"}, "values": {"r²SCAN_gap_without_the_coupling_eV": 0.97, "r²SCAN_gap_with_the_coupling_eV": 0.93, "valence_top_at": "near k = (0, 0.39, 0)", "conduction_bottom_at": "zone-boundary point k = (0.5, 0, 1)", "valence_spin_splitting_meV": 1, "conduction_spin_splitting_meV": 0, "conduction_spin_splitting_coefficient_α_eV_Å": "under 0.05"}, "ground_state": {"method": "r²SCAN", "program": "dft", "energy_above_hull_meV_per_atom": 12, "magnetic_order": "none"}, "notes_on_the_results": {"notes": ["Without the coupling, neither edge is a threefold level that lies clear of the other bands, so no split-off energy is given.", "Spins at the valence edge: the band's two branches lie within 1 meV of each other. The edge is a valley away from the k-points at which time reversal makes them meet, so it has no linear coefficient.", "Spins at the conduction edge: the band's two branches lie within 1 meV of each other. Near the zone-boundary point k = (0.5, 0, 1) they have no splitting that is linear in k, or one with a coefficient under 0.05 eV Å. The fit gives about 0.011, which is too small to be resolved here."]}, "run_times": {"this_property": ["r²SCAN+SOC single point with band energies (8 atoms, 96 k-points, with a search for the band edges over many further k-points): 53 s on 16 vCPUs (Intel Xeon)."]}}